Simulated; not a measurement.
{"material": "amorphous SiO₂/largely crystalline HfO₂ with an oxide layer of 75% Ge and 25% Gd", "family": "dipole layers between amorphous silica and largely crystalline hafnia", "design": {"dopant": "Gd", "codopant": "Ge", "share": 75}, "added_cations_1e14_per_cm2": {"Gd": 1.81, "Ge": 5.44}, "method": "Learned potentials made this structure. NEP89 quenched the two films, and PET-MAD relaxed them, and then, with every mass set to 25 u, melted the middle of the stack at 5000 K, held it at 3200 K for 4.5 ps, cooled it to 1400 K in 9 ps and then to 100 K, and relaxed it. r²SCAN in VASP at 420 eV (PAW, Γ point, dipole correction) then relaxed it for up to 12 steps, towards 0.12 eV/Å. Atoms tagged 0 stayed where the potentials put them, and those tagged 2 moved as one body. A threshold shift is the vacuum step of a blank, which is the same stack with a layer of HfO₂, less this stack's. The learned potential is poor for open 4f shells, so it melted Y in place of Gd, and only the DFT relaxation tells the two apart. There Gd is trivalent, with its 4f electrons held in the core, so their levels are left out of the gap. Our DFT code has no PAW file of Eu, Gd or Yb with 4f in the core, so VASP calculated these cells. The undoped ones are our DFT code's.", "check_against_measurements": "This method missed its check: for six elements, differences between mean shifts were 0.32 V off, where 0.25 was allowed and predicting no change gives 0.44. That supports a large change's direction, and not its size. The other quantities are unchecked. Measured with Gd alone, in other stacks: about −0.35 V from a cap of unknown dose, though +0.11 V without the gate's silicon overlayer (Caraveo-Frescas et al., Applied Physics Letters, 2012). No measured shift was compared for Ge.", "limits": "There is no silicon channel, gate metal or fixed charge, and the layer was put at the interface by hand. The potentials have no explicit long-range electrostatics. PET-MAD's energies favour large dipoles more than r²SCAN's do, so it probably exaggerates differences between layers. The slab's free faces can set its gap. The melt's height is fixed by an assumed volume for each oxide, which the added thickness mostly repeats.", "note": "This is one small glass. Its step scatters from glass to glass by 0.6 to 1.2 V, depending on the layer, so only the mean of many is a prediction. A state's shares are of its weight inside VASP's PAW spheres, and another division would give other shares.", "zero_of_the_shifts": "The blank only adds HfO₂ to HfO₂, which should shift nothing, yet its vacuum step lies 0.26 ± 0.05 V from that of the stack with no layer, for an unknown cause. So the zero of these shifts is unsure by about that much, and those from the blank were mostly more negative than the measured ones. This layer's mean shift is negative from the blank and positive from the stack with no layer, so the calculation doesn't show which way it moves a threshold.", "threshold_shift_of_all_cells_V": {"mean": -0.176, "standard_error": 0.08, "cells": 125, "mean_from_the_stack_with_no_layer": 0.092}, "r2SCAN": {"vacuum_step_hafnia_less_silica_eV": -0.329, "slab_gap_eV": 3.728, "highest_filled_state_shares": {"O": 0.95, "Si": 0.0, "Hf": 0.05, "Ge": 0.0, "Gd": 0.0}, "lowest_empty_state_shares": {"O": 0.47, "Si": 0.09, "Hf": 0.11, "Ge": 0.27, "Gd": 0.07}, "threshold_shift_V": -1.367, "largest_force_left_eV_per_angstrom": 0.107, "dopants": {"Gd": {"effective_coordination_number": 5.26, "oxygen_bond_angstrom": 2.317, "share_of_its_oxygens_on_Si": 0.17, "share_of_its_oxygens_on_Hf": 0.83}, "Ge": {"effective_coordination_number": 4.26, "oxygen_bond_angstrom": 1.784, "share_of_its_oxygens_on_Si": 0.36, "share_of_its_oxygens_on_Hf": 0.59}}, "Si_O_Si_bridges": 42, "oxygens_on_one_Si": 13, "O_O_bonds": 0}, "structure_from_the_learned_potentials": {"cell_angstrom": [10.5, 10.5, 29.0], "elements": "O O O O O Si Si O O O O O O O Si O O Si O O O Si Si Si Si O O Si O O O Si O Si O O O O O O O Si O O O Si O Si O O Si Si O O Si O Si O O Si Si O O O Si O Si O O Si O Si O O O O Hf Hf O Hf Hf O O O O O O O O Hf O O Hf Hf O Hf O Hf Hf O O O Hf O Hf Hf O Hf O Hf O O O O Hf O Hf Hf O Hf O Hf O Hf O O O O O O O O O O O O O O O Hf Hf Hf O O Ge O Ge O O Ge O O O Ge O O O Ge Gd O O Ge O O Gd O O", "tags": "00010000110000011110000101110100111110010010011010111110110100111001111021121221221111122221212221111121122211212212122211121112221211222121211211111111111111111111111", "positions_angstrom": [[8.595, 2.858, 5.113], [7.49, 2.323, 7.424], [4.572, 2.184, 7.708], [5.492, 5.683, 10.67], [8.938, 7.068, 8.365], [7.246, 3.088, 6.014], [4.482, 1.883, 6.119], [7.182, 4.684, 6.297], [8.536, 4.38, 17.826], [4.995, 0.211, 9.332], [0.291, 10.341, 7.778], [3.583, 8.041, 5.662], [9.866, 8.601, 6.072], [5.073, 6.066, 6.226], [10.054, 2.414, 5.716], [1.35, 4.374, 11.729], [2.598, 6.492, 13.315], [4.573, 1.795, 9.224], [3.05, 1.864, 9.786], [5.875, 2.416, 5.435], [7.478, 7.368, 6.263], [3.532, 6.531, 6.266], [8.811, 2.454, 8.346], [4.936, 7.963, 16.592], [6.568, 6.095, 6.8], [8.932, 4.079, 8.931], [2.843, 9.882, 10.509], [4.158, 2.557, 13.028], [2.935, 6.519, 7.786], [3.274, 4.818, 9.889], [10.207, 0.818, 5.378], [3.209, 9.513, 6.249], [4.434, 3.953, 12.2], [10.408, 8.656, 11.5], [1.416, 1.577, 11.714], [2.649, 2.934, 13.582], [8.966, 1.164, 9.286], [2.65, 5.409, 5.452], [6.499, 6.269, 8.421], [5.351, 3.024, 9.978], [4.184, 0.282, 5.874], [2.167, 3.931, 5.993], [0.717, 5.647, 9.123], [8.343, 9.506, 7.89], [10.048, 2.59, 7.326], [5.847, 6.958, 9.735], [3.993, 1.22, 12.128], [9.527, 10.202, 8.788], [8.972, 5.91, 10.714], [0.786, 3.398, 5.289], [4.638, 4.339, 10.64], [2.76, 0.92, 11.073], [10.159, 9.499, 10.131], [2.054, 9.002, 16.438], [9.548, 5.627, 9.187], [2.064, 4.099, 7.627], [3.906, 9.462, 9.294], [6.295, 7.502, 17.437], [1.741, 9.798, 5.654], [1.324, 2.97, 12.583], [8.673, 8.107, 7.096], [3.147, 9.31, 7.851], [0.958, 7.416, 11.262], [7.372, 6.411, 12.956], [8.043, 6.954, 11.566], [3.262, 2.797, 5.588], [2.335, 5.307, 8.698], [6.978, 7.687, 10.591], [2.808, 9.335, 14.109], [3.158, 9.936, 15.563], [8.952, 8.196, 11.98], [0.245, 10.005, 6.188], [3.954, 2.732, 23.82], [5.099, 2.828, 20.247], [7.704, 1.971, 19.27], [1.513, 2.731, 23.88], [1.643, 1.396, 19.73], [2.662, 4.48, 23.455], [9.162, 7.98, 21.866], [1.391, 7.944, 14.459], [0.074, 6.23, 22.356], [9.203, 9.736, 23.816], [5.335, 6.211, 20.216], [0.406, 7.99, 18.184], [4.377, 8.424, 18.323], [5.358, 9.66, 20.258], [4.668, 0.857, 18.196], [9.202, 2.735, 23.819], [6.761, 2.733, 23.873], [2.661, 0.98, 23.454], [6.442, 0.983, 22.055], [10.355, 6.226, 20.219], [7.908, 4.482, 23.447], [4.15, 4.58, 19.73], [1.512, 9.729, 23.879], [0.075, 2.732, 22.35], [9.165, 0.989, 21.862], [2.067, 2.568, 16.75], [5.977, 2.32, 18.464], [9.962, 0.516, 15.534], [5.352, 2.449, 14.077], [1.357, 6.371, 15.759], [2.661, 7.979, 23.456], [2.523, 10.126, 19.681], [1.894, 6.692, 17.679], [5.323, 6.233, 22.346], [6.438, 4.483, 22.056], [7.909, 7.982, 23.448], [5.592, 4.384, 18.214], [7.057, 5.555, 17.323], [3.914, 0.983, 21.868], [2.655, 2.841, 18.828], [6.762, 6.233, 23.872], [3.955, 9.735, 23.826], [9.459, 7.988, 19.659], [3.913, 7.986, 21.869], [6.17, 7.879, 19.525], [7.911, 0.983, 23.446], [1.19, 0.982, 22.064], [0.077, 9.73, 22.349], [9.017, 9.868, 18.134], [9.869, 4.508, 19.321], [2.746, 5.789, 19.162], [5.324, 2.732, 22.347], [3.745, 6.832, 16.548], [8.862, 0.848, 13.431], [0.053, 2.721, 20.139], [1.188, 4.483, 22.069], [1.514, 6.23, 23.887], [3.957, 6.233, 23.823], [10.392, 9.886, 20.274], [6.762, 9.733, 23.874], [2.844, 0.991, 15.814], [4.639, 9.466, 16.027], [9.159, 4.488, 21.864], [3.91, 4.486, 21.866], [9.203, 6.232, 23.828], [7.723, 9.141, 20.095], [1.19, 7.977, 22.067], [8.607, 0.381, 19.879], [5.323, 9.733, 22.35], [0.161, 9.808, 17.089], [10.454, 3.053, 13.381], [6.439, 7.984, 22.057], [9.331, 9.796, 14.169], [7.765, 8.958, 14.342], [7.304, 7.284, 14.508], [3.132, 4.042, 16.157], [10.495, 6.301, 13.607], [4.115, 10.006, 19.086], [8.298, 3.26, 14.8], [0.918, 1.024, 17.93], [0.302, 9.342, 12.969], [9.615, 2.04, 14.594], [6.543, 2.037, 16.568], [5.61, 7.284, 15.052], [7.942, 6.733, 19.043], [6.579, 3.044, 15.211], [10.085, 5.06, 15.601], [10.186, 8.64, 15.35], [6.08, 4.69, 15.57], [1.176, 6.008, 12.35], [0.557, 5.037, 17.819], [4.655, 8.041, 9.537], [3.994, 5.451, 14.855], [0.281, 2.954, 15.853], [8.207, 6.327, 15.723]]}, "structure_after_r2SCAN": {"cell_angstrom": [10.5, 10.5, 29.0], "elements": "O O O O O Si Si O O O O O O O Si O O Si O O O Si Si Si Si O O Si O O O Si O Si O O O O O O O Si O O O Si O Si O O Si Si O O Si O Si O O Si Si O O O Si O Si O O Si O Si O O O O Hf Hf O Hf Hf O O O O O O O O Hf O O Hf Hf O Hf O Hf Hf O O O Hf O Hf Hf O Hf O Hf O O O O Hf O Hf Hf O Hf O Hf O Hf O O O O O O O O O O O O O O O Hf Hf Hf O O Ge O Ge O O Ge O O O Ge O O O Ge Gd O O Ge O O Gd O O", "tags": "00010000110000011110000101110100111110010010011010111110110100111001111021121221221111122221212221111121122211212212122211121112221211222121211211111111111111111111111", "positions_angstrom": [[8.595, 2.858, 5.113], [7.49, 2.323, 7.424], [4.572, 2.184, 7.708], [5.495, 5.654, 10.655], [8.938, 7.068, 8.365], [7.246, 3.088, 6.014], [4.482, 1.883, 6.119], [7.182, 4.684, 6.297], [8.466, 4.371, 17.851], [4.975, 0.195, 9.334], [0.291, 10.341, 7.778], [3.583, 8.041, 5.662], [9.866, 8.601, 6.072], [5.073, 6.066, 6.226], [10.054, 2.414, 5.716], [1.251, 4.326, 11.679], [2.524, 6.43, 13.28], [4.546, 1.776, 9.222], [3.012, 1.835, 9.759], [5.875, 2.416, 5.435], [7.478, 7.368, 6.263], [3.532, 6.531, 6.266], [8.811, 2.454, 8.346], [4.851, 7.891, 16.619], [6.568, 6.095, 6.8], [8.928, 4.077, 8.924], [2.804, 9.86, 10.494], [4.075, 2.538, 13.016], [2.935, 6.519, 7.786], [3.268, 4.811, 9.883], [10.207, 0.818, 5.378], [3.209, 9.513, 6.249], [4.384, 3.924, 12.188], [10.392, 8.642, 11.496], [1.348, 1.554, 11.68], [2.567, 2.934, 13.55], [8.976, 1.167, 9.284], [2.65, 5.409, 5.452], [6.499, 6.269, 8.421], [5.322, 2.999, 9.981], [4.184, 0.282, 5.874], [2.167, 3.931, 5.993], [0.711, 5.642, 9.108], [8.343, 9.506, 7.89], [10.048, 2.59, 7.326], [5.84, 6.946, 9.742], [3.917, 1.204, 12.114], [9.527, 10.202, 8.788], [8.955, 5.904, 10.708], [0.786, 3.398, 5.289], [4.624, 4.322, 10.643], [2.698, 0.899, 11.054], [10.144, 9.491, 10.127], [1.949, 8.93, 16.407], [9.543, 5.626, 9.188], [2.064, 4.099, 7.627], [3.89, 9.444, 9.304], [6.218, 7.417, 17.45], [1.741, 9.798, 5.654], [1.231, 2.938, 12.56], [8.673, 8.107, 7.096], [3.147, 9.31, 7.851], [0.906, 7.38, 11.229], [7.339, 6.383, 12.946], [8.026, 6.941, 11.577], [3.262, 2.797, 5.588], [2.335, 5.307, 8.698], [6.967, 7.677, 10.595], [2.754, 9.251, 14.105], [3.071, 9.869, 15.563], [8.93, 8.19, 11.982], [0.245, 10.005, 6.188], [3.855, 2.656, 23.788], [5.017, 2.759, 20.212], [7.604, 1.852, 19.194], [1.414, 2.655, 23.849], [1.443, 1.196, 19.724], [2.563, 4.405, 23.423], [9.063, 7.904, 21.834], [1.344, 7.87, 14.447], [-0.026, 6.154, 22.324], [9.104, 9.66, 23.785], [5.26, 6.149, 20.2], [0.332, 7.858, 18.16], [4.336, 8.354, 18.331], [5.276, 9.609, 20.247], [4.6, 0.782, 18.159], [9.103, 2.659, 23.787], [6.662, 2.657, 23.842], [2.562, 0.904, 23.422], [6.343, 0.907, 22.024], [10.261, 6.143, 20.184], [7.809, 4.406, 23.416], [4.126, 4.534, 19.731], [1.413, 9.653, 23.848], [-0.024, 2.656, 22.319], [9.066, 0.913, 21.831], [1.936, 2.444, 16.816], [5.878, 2.251, 18.44], [9.756, 0.389, 15.555], [5.245, 2.426, 14.084], [1.326, 6.286, 15.728], [2.562, 7.903, 23.425], [2.435, 10.004, 19.631], [1.805, 6.549, 17.674], [5.224, 6.157, 22.314], [6.339, 4.407, 22.025], [7.81, 7.906, 23.417], [5.526, 4.315, 18.199], [6.974, 5.502, 17.323], [3.815, 0.907, 21.837], [2.479, 2.621, 18.836], [6.663, 6.157, 23.84], [3.856, 9.659, 23.794], [9.365, 7.925, 19.629], [3.814, 7.911, 21.838], [6.102, 7.832, 19.543], [7.812, 0.907, 23.414], [1.091, 0.906, 22.033], [-0.022, 9.654, 22.318], [8.944, 9.655, 18.166], [9.825, 4.42, 19.308], [2.67, 5.647, 19.141], [5.225, 2.656, 22.316], [3.665, 6.751, 16.587], [8.87, 0.774, 13.356], [-0.082, 2.62, 20.122], [1.089, 4.407, 22.037], [1.415, 6.154, 23.855], [3.858, 6.157, 23.791], [10.336, 9.857, 20.249], [6.663, 9.657, 23.842], [2.727, 0.92, 15.812], [4.542, 9.393, 16.052], [9.06, 4.413, 21.832], [3.811, 4.411, 21.835], [9.104, 6.156, 23.796], [7.644, 9.104, 20.135], [1.091, 7.901, 22.036], [8.526, 0.307, 19.858], [5.224, 9.658, 22.319], [0.043, 9.659, 17.054], [10.39, 3.017, 13.401], [6.34, 7.908, 22.026], [9.255, 9.708, 14.134], [7.672, 8.908, 14.33], [7.21, 7.23, 14.514], [2.973, 3.94, 16.222], [10.421, 6.241, 13.573], [4.038, 9.946, 19.066], [8.21, 3.164, 14.77], [0.746, 0.868, 17.896], [0.291, 9.304, 12.963], [9.539, 1.945, 14.594], [6.449, 1.978, 16.554], [5.522, 7.225, 15.066], [7.84, 6.723, 19.058], [6.501, 2.991, 15.202], [10.012, 4.966, 15.56], [10.111, 8.52, 15.297], [6.008, 4.632, 15.58], [1.104, 5.963, 12.313], [0.504, 4.902, 17.784], [4.643, 8.024, 9.54], [3.861, 5.34, 14.893], [0.158, 2.812, 15.872], [8.117, 6.262, 15.721]]}, "run_times": ["melt and quench of 2 cells with the learned potential PET-MAD, 64 runs (167 atoms): 2,115 to 6,260 s each on 4 vCPUs (AMD EPYC, Intel Xeon).", "r²SCAN relaxation in VASP, 127 runs (167 atoms): 898 to 16,058 s each on 16 vCPUs (AMD EPYC, Intel Xeon).", "HSE06 single point in VASP, 4 runs (167 atoms): 1,691 to 2,529 s each on 16 vCPUs (AMD EPYC).", "r²SCAN relaxation in VASP, with no result as it passed its time limit: 24,004 s on 16 vCPUs (AMD EPYC)."]}